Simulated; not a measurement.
{"formula": "Ag2Hf(PO4)2", "space_group": "P-3", "property": "effective masses", "method": {"name": "r²SCAN without spin–orbit coupling or phonons, as the bare bands' conductivity masses, averaged over each edge's carriers at 300 K", "program": "The DFT code and BoltzTraP2 26.3.1", "known_error": "We have no test on bands as narrow as its holes', whose masses depend strongly on the functional, and whose real carriers often hop as small polarons, while in our tests the electrons' masses of 12 semiconductors were 8% off HSE06's."}, "notes": ["A carrier's mass is the harmonic mean over directions.", "The distance to the next band is the least at one k-point, among the states within 0.1 eV of the edge.", "The remaining notes are on the crystal's structure and ground state.", "r²SCAN puts Cu's and Ag's filled d levels too high, so such a compound's gap is typically 0.8 to 1.5 eV too narrow, and can close."], "values": {"electron_mass_mₑ": 0.62, "electron_masses_by_direction_mₑ": {"in the ab plane": 0.65, "along c": 0.56}, "electron_density_of_states_mass_mₑ": 0.61, "effective_density_of_conduction_states_at_300_K_per_cm3": 1.2e+19, "conduction_bottom_at": "Γ", "distance_to_the_next_conduction_band_eV": 1.55, "hole_mass_mₑ": 4.8, "hole_masses_by_direction_mₑ": {"in the ab plane": 8.9, "along c": 2.5}, "hole_density_of_states_mass_mₑ": 16, "effective_density_of_valence_states_at_300_K_per_cm3": 1.6e+21, "valence_top_at": "M", "distance_to_the_next_valence_band_eV": 0.0}, "structure": {"cell": {"a": 5.025, "c": 8.416}, "sites": [["Ag", "2d", "1/3", "2/3", 0.3482], ["Hf", "1a", 0, 0, 0], ["P", "2d", "1/3", "2/3", 0.7901], ["O", "2d", "1/3", "2/3", 0.6119], ["O", "6g", 0.0652, 0.3614, 0.8556]], "relaxed_in": "r²SCAN", "starting_structure": "a calculated one, made by putting other elements into a structure from the Materials Project or the Crystallography Open Database and relaxing it with the learned potential PET-OMat"}, "ground_state": {"method": "r²SCAN", "program": "dft", "energy_above_hull_meV_per_atom": 51, "magnetic_order": "none"}, "run_times": {"this_property": ["r²SCAN single point with band energies (13 atoms, 75 k-points, bands at 56 k-points): 10 s on 4 vCPUs (AMD EPYC).", "r²SCAN single point with band energies, 4 runs (13 atoms, 75 k-points): from 11 s (bands at 294 k-points) to 16 s (bands at 320 k-points) on 16 vCPUs (AMD EPYC), summing to 50 s.", "BoltzTraP2, band interpolation and Boltzmann transport (13 atoms, 6 bands, 576 irreducible k-points): 8 s on 4 vCPUs (AMD EPYC).", "Together these used 15 vCPU-minutes."]}}